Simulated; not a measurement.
{"formula": "HgHI", "space_group": "C2", "property": "relaxed structure and formation energy", "method": {"name": "r²SCAN+rVV10", "program": "dft", "known_error": "On layered crystals in our tests, it missed measured formation enthalpies by 0.08 eV per atom and volumes by 1.9% on average. Its competing phases and elements may have used any of our builds. Put on one zero, their energies agreed within 0.13 meV per atom in nine of ten, but about one magnetic run in fifty ended in another state."}, "notes": ["DFT took every step of the relaxation. No distortion of lower symmetry was looked for, except any that an order of spins or orbitals brings, so the crystal may be unstable against one.", "The values with spin–orbit coupling rest on a further run, with no atom moved. All the others leave it out.", "The hull is built from a list of measured and predicted phases of these elements, in the same method. Most of those were relaxed by a learned potential and then loosely by DFT, which in a few left the potential's cell as it was.", "The formation energy leaves out zero-point energy, which matters with so much hydrogen.", "The gap in r²SCAN+rVV10 is typically 20 to 30% too narrow, by our tests.", "With spin–orbit coupling a gap in r²SCAN+rVV10 is usually too narrow, so it needn't be nearer the real one than the gap without."], "structure": {"cell": {"a": 4.304, "b": 7.372, "c": 11.262, "beta": 91.26}, "sites": [["Hg", "4c", 0.0689, 0, 0.3874], ["H", "4c", 0.0739, 0.0036, 0.0178], ["I", "4c", 0.0142, 0.6635, 0.2364]], "relaxed_in": "r²SCAN+rVV10", "before_relaxation": {"source": "a calculated one from the Open Quantum Materials Database", "space_group": "P1", "cell": {"a": 4.418, "b": 4.418, "c": 11.395, "alpha": 89.5, "beta": 89.59, "gamma": 60.03}, "sites": [["Hg", "1a", 0, 0, 0], ["Hg", "1a", 0.0061, 0.0086, 0.7648], ["H", "1a", 0.017, 0.0515, 0.3634], ["H", "1a", 0.9589, 0.952, 0.4023], ["I", "1a", 0.6665, 0.6659, 0.1431], ["I", "1a", 0.6726, 0.6758, 0.6217]]}}, "values": {"formation_energy_eV_per_atom": -0.157, "energy_above_hull_meV_per_atom": 41, "cohesive_energy_eV_per_atom": 1.67, "band_gap_eV": 2.23, "gap_is_direct": false, "least_direct_gap_eV": 2.3, "density_g_per_cm3": 6.11, "volume_Å3_per_atom": 29.77, "magnetic_order": "none", "formation_energy_with_spin_orbit_eV_per_atom": -0.154, "band_gap_with_spin_orbit_eV": 2.0, "least_direct_gap_with_spin_orbit_eV": 2.06, "dimensions_of_bonding": 2, "is_polar": true, "nearest_neighbours_Å": {"H–H": 0.74, "Hg–Hg": 2.62, "Hg–I": 2.86}, "neighbours": {"Hg": "1 Hg at 2.62 Å and 3 I (1 at 2.86, 1 at 3.01 and 1 at 3.14 Å) [HgI₃, with angles of 88, 92 and 93°]", "H": "1 H at 0.74 Å", "I": "3 Hg (1 at 2.86, 1 at 3.01 and 1 at 3.14 Å)"}, "lowest_mixture_of_other_formulas": [{"formula": "HgI", "space_group": "I4/mmm", "share_of_atoms": 0.667, "formation_energy_eV_per_atom": -0.295, "structure_is_from": "the Materials Project"}, {"formula": "H2", "space_group": "I4/mmm", "share_of_atoms": 0.333, "formation_energy_eV_per_atom": -0.004, "structure_is_from": "the Materials Project"}], "energy_above_that_mixture_meV_per_atom": 41}, "notes_on_the_results": {"notes": ["The crystal's relaxation began in space group P1 with 6 atoms in the primitive cell, and ended within 0.03 Å of the higher symmetry of space group C2.", "Through its 3 I, Hg shares corners with 6 Hg (Hg–I–Hg 88 to 93°).", "The strongest bonds, judged by their lengths, form layers and separate H₂ groups, and the shortest contact between those is H–I at 3.29 Å.", "The formation energy is relative to solid Hg, H₂ molecules and solid I₂.", "Another structure of this formula, one from OQMD in space group P1, is level with the crystal, and has nearly the same volume.", "No moments survive from a start with parallel spins.", "The band gap is indirect, from a point near k = (0.25, 0.01, −0.4) to the zone-boundary point k = (0.5, 0.5, −0.5). The least direct gap lies at Γ. Here k is in the reciprocal axes of the conventional cell."]}, "run_times": {"relaxation_and_ground_state": ["The learned potential PET-MAD, first guess at the structure, which DFT may not use (6 atoms): 15 s on 4 vCPUs (AMD EPYC).", "r²SCAN+rVV10 single point, 3 runs (6 atoms): from 11 s (40 k-points) to 26 s (50 k-points, spin-polarised) on 4 vCPUs (Intel Xeon), summing to 61 s.", "r²SCAN+rVV10 relaxation, unconverged (6 atoms, 50 k-points, 30 steps): 54 s on 16 vCPUs (Intel Xeon).", "r²SCAN+rVV10 relaxation, 5 runs (6 atoms): from 10 s (60 k-points, 2 steps) to 2.1 min (243 k-points, 19 steps) on 16 vCPUs, summing to 4.3 min.", "r²SCAN+rVV10 relaxation, 2 runs (6 atoms, 40 k-points): 23 s (7 steps) and 37 s (9 steps) on 4 vCPUs (Intel Xeon).", "r²SCAN+rVV10 single point with band energies (6 atoms, 60 k-points, bands at 166 k-points): 12 s on 16 vCPUs (Intel Xeon).", "r²SCAN+rVV10 single point with band energies, 2 runs (6 atoms, 60 k-points): 17 s (bands at 15 k-points) and 33 s (bands at 82 k-points) on 4 vCPUs (Intel Xeon).", "r²SCAN+rVV10+SOC single point with band energies, 2 runs (6 atoms, 40 k-points): 6 s (with a search for the band edges over many further k-points) and 17 s (bands at 13 k-points) on 16 vCPUs.", "Together these used 1.7 vCPU-hours."]}}